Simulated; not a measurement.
{"formula": "CsRbCoBr4", "space_group": "P2_1/m", "property": "altermagnetism and spin splitting", "method": {"name": "r²SCAN+U+rVV10 (U = 2.3 eV on Co)", "program": "dft", "known_error": "Its classing of a given order agreed with a second analysis for all 137 antiferromagnets in our tests, so it is as sure as the calculated order and structure."}, "notes": ["These values belong to the calculated collinear order, which may well not be the real one, and another order would have others.", "In the calculated order, spins are opposed in half of the Co–Co pairs at 6.30 Å and in half at 6.56 Å. The real crystal's pattern can be another.", "The remaining notes are on the crystal's structure and ground state.", "In our tests on five chlorides and bromides, the gap in r²SCAN with a U was up to 1.5 eV too narrow.", "r²SCAN+U+rVV10 can choose the wrong magnetic order, or give one to a crystal that really has none."], "values": {"is_altermagnet": false, "largest_spin_moment_within_a_sphere_μB": 2.58}, "structure": {"cell": {"a": 6.875, "b": 7.491, "c": 10.297, "beta": 111.71}, "sites": [["Cs", "2e", 0.164, 0.25, 0.4021], ["Rb", "2e", 0.3031, 0.25, 0.9703], ["Co", "2e", 0.6718, 0.25, 0.781], ["Br", "2e", 0.8493, 0.25, 0.0342], ["Br", "2e", 0.9022, 0.25, 0.6541], ["Br", "4f", 0.4501, -0.0088, 0.7224]], "relaxed_in": "r²SCAN+U+rVV10 (U = 2.3 eV on Co)", "starting_structure": "a calculated one from the Alexandria database"}, "ground_state": {"method": "r²SCAN+U+rVV10", "program": "dft", "energy_above_hull_meV_per_atom": 0, "magnetic_order": "antiferromagnetic"}, "notes_on_the_results": {"notes": ["It isn't an altermagnet, since a translation takes one spin's atoms to the other's, which makes the two spins' bands the same at every k-point. None of the orders that were searched is one."]}}